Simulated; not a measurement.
{"formula": "Hg2TcI8", "space_group": "C2/m", "property": "Bader charges", "method": {"name": "r²SCAN+rVV10, with Bader's analysis of the density", "program": "our DFT code", "known_error": "In our tests on over 100 crystals, our DFT code's and VASP's mean charges of an element differed by 0.01 e in the median, and by about 0.3 e at most, in perchlorates, where our DFT code's match a calculation with all the electrons."}, "notes": ["Sites are numbered by element in the order of the structure's list, and are given only where an element's atoms differ by 0.05 e or more.", "A Bader charge is not an oxidation state: in a salt it's usually smaller, and in an alloy it also counts how the atoms share the space.", "Our own script averages the atoms' charges, and gives any maximum of the density on a bond between two like atoms of a non-metal or metalloid to those atoms.", "The values leave out spin–orbit coupling.", "The remaining notes are on the crystal's structure and ground state.", "The ground state's band edges weren't searched for again with spin–orbit coupling, so its gap with that may be too wide. The ground state's two gaps alone don't show whether spin–orbit coupling has inverted the bands.", "Without a U, the gap in r²SCAN+rVV10 of a compound with moments on an open d shell can be several times too narrow.", "With spin–orbit coupling a gap in r²SCAN+rVV10 is usually too narrow, unless the bands are inverted, so it needn't be nearer the real one than the gap without.", "r²SCAN+rVV10 can choose the wrong magnetic order, or give one to a crystal that really has none."], "caution": "The crystal's structure or ground state is in some doubt; see the notes after the results.", "structure": {"cell": {"a": 14.87, "b": 8.061, "c": 7.083, "beta": 87.19}, "sites": [["Hg", "4i", 0.1713, 0, 0.5379], ["Tc", "2a", 0, 0, 0], ["I", "4i", 0.1689, 0, 0.1458], ["I", "4i", 0.3379, 0, 0.6741], ["I", "8j", 0.0595, 0.2422, 0.755]], "relaxed_in": "r²SCAN+rVV10", "starting_structure": "a calculated one from the Alexandria database"}, "values": {"mean_charges_e": {"Hg": 0.44, "Tc": 1.0, "I": -0.23}, "charges_of_unlike_sites_e": {"I1": -0.17, "I2": -0.29, "I3": -0.24}, "mean_basin_volumes_Å3": {"Hg": 27.0, "Tc": 16.1, "I": 44.2}}, "ground_state": {"method": "r²SCAN+rVV10", "program": "our DFT code", "energy_above_hull_meV_per_atom": 47, "magnetic_order": "antiferromagnetic"}, "notes_on_the_results": {"notes": ["The remaining notes are on the crystal's structure and ground state.", "The crystal's relaxation moved far from the starting structure."]}, "run_times": {"this_property": ["Our DFT code, r²SCAN+rVV10 single point with Bader charges (22 atoms, 64 k-points, spin-polarised): 2.6 min on 16 vCPUs (Intel Xeon)."]}}